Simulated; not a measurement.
{"formula": "MgAu7Al2", "space_group": "I4/mmm", "property": "Bader charges", "method": {"name": "r²SCAN, with Bader's analysis of the density", "program": "our DFT code", "known_error": "In our tests on over 100 crystals, our DFT code's and VASP's mean charges of an element differed by 0.01 e in the median, and by about 0.3 e at most, in perchlorates, where our DFT code's match a calculation with all the electrons."}, "notes": ["Sites are numbered by element in the order of the structure's list, and are given only where an element's atoms differ by 0.05 e or more.", "A Bader charge is not an oxidation state: in a salt it's usually smaller, and in an alloy it also counts how the atoms share the space.", "Our own script averages the atoms' charges, and gives any maximum of the density on a bond between two like atoms of a non-metal or metalloid to those atoms.", "Electrons between the atoms, as in an electride, count as an atom's unless the density has a maximum there.", "The values leave out spin–orbit coupling."], "values": {"mean_charges_e": {"Mg": 1.65, "Au": -0.83, "Al": 2.08}, "charges_of_unlike_sites_e": {"Au1": -0.45, "Au2": -0.99, "Au3": -0.84}, "mean_basin_volumes_Å3": {"Mg": 5.7, "Au": 23.3, "Al": 5.5}}, "structure": {"cell": {"a": 4.297, "c": 19.446}, "sites": [["Mg", "2a", 0, 0, 0], ["Au", "2b", 0, 0, 0.5], ["Au", "4d", 0, 0.5, 0.25], ["Au", "8g", 0, 0.5, 0.0989], ["Al", "4e", 0, 0, 0.3268]], "relaxed_in": "r²SCAN", "starting_structure": "a calculated one from the Alexandria database"}, "ground_state": {"method": "r²SCAN", "program": "our DFT code", "energy_above_hull_meV_per_atom": 8, "magnetic_order": "none"}, "run_times": {"this_property": ["Our DFT code, r²SCAN single point with Bader charges (10 atoms, 512 k-points): 29 s on 4 vCPUs (AMD EPYC)."]}}